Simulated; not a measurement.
{"formula": "Rb4HfO4", "space_group": "P-1", "property": "electric field gradients and quadrupole couplings", "method": {"name": "r²SCAN", "program": "dft", "known_error": "In our tests on 74 crystals, 83 quadrupole couplings of various elements lay typically 10% from the measured ones, and within 25% four times in five, though small ones can be far off."}, "notes": ["The gradients are for atoms at rest. Vzz is the tensor's principal value of largest size. A coupling is the size of eQVzz/h, for the isotope's tabulated quadrupole moment Q (Stone, IAEA, INDC(NDS)-0833, 2021). A site's number counts its element's sites in the structure's order.", "Spin–orbit coupling is left out, which can move the gradients at and beside Hf. In our tests it moved some heavy elements' by next to nothing, and Bi's in Bi₂Se₃ by over half.", "The remaining notes are on the crystal's structure and ground state.", "The gap in r²SCAN is typically 20 to 30% too narrow, by our tests."], "caution": "Some of these results are doubtful; see the notes after them.", "structure": {"cell": {"a": 6.821, "b": 6.824, "c": 10.166, "alpha": 71.69, "beta": 79.36, "gamma": 66.41}, "sites": [["Rb", "2i", 0.2159, 0.4642, 0.1207], ["Rb", "2i", 0.2367, 0.262, 0.5298], ["Rb", "2i", 0.2606, 0.9089, 0.3356], ["Rb", "2i", 0.2756, 0.0105, 0.9424], ["Hf", "2i", 0.2766, 0.6551, 0.7462], ["O", "2i", 0.0457, 0.7939, 0.872], ["O", "2i", 0.1374, 0.6611, 0.5918], ["O", "2i", 0.4469, 0.3539, 0.8511], ["O", "2i", 0.4602, 0.8317, 0.6898]], "relaxed_in": "r²SCAN", "starting_structure": "a calculated one from the Open Quantum Materials Database"}, "values": {"sites": {"Rb1": {"Vzz_1e21_V_per_m2": 8.76, "asymmetry": 0.66, "Vzz_axis": "at 73° to its shortest bond (to O)", "isotope": "87Rb", "quadrupole_coupling_size_MHz": 28.3, "highest_NQR_line_MHz": 15.1}, "Rb2": {"Vzz_1e21_V_per_m2": -5.78, "asymmetry": 0.58, "Vzz_axis": "at 25° to its shortest bond (to O)", "isotope": "87Rb", "quadrupole_coupling_size_MHz": 18.7, "highest_NQR_line_MHz": 9.84}, "Rb3": {"Vzz_1e21_V_per_m2": 4.75, "asymmetry": 0.73, "Vzz_axis": "at 80° to its shortest bond (to O)", "isotope": "87Rb", "quadrupole_coupling_size_MHz": 15.3, "highest_NQR_line_MHz": 8.31}, "Rb4": {"Vzz_1e21_V_per_m2": 6.37, "asymmetry": 0.51, "Vzz_axis": "at 75° to its shortest bond (to O)", "isotope": "87Rb", "quadrupole_coupling_size_MHz": 20.6, "highest_NQR_line_MHz": 10.7}, "Hf": {"Vzz_1e21_V_per_m2": -10.1, "asymmetry": 0.79, "isotope": "177Hf", "quadrupole_coupling_size_MHz": 825, "highest_NQR_line_MHz": 165}, "O1": {"Vzz_1e21_V_per_m2": 1.1, "asymmetry": 0.85, "isotope": "17O", "quadrupole_coupling_size_MHz": 0.684, "highest_NQR_line_MHz": 0.186}, "O2": {"Vzz_1e21_V_per_m2": -2.13, "asymmetry": 0.4, "isotope": "17O", "quadrupole_coupling_size_MHz": 1.32, "highest_NQR_line_MHz": 0.384}, "O3": {"Vzz_1e21_V_per_m2": -1.9, "asymmetry": 0.08, "isotope": "17O", "quadrupole_coupling_size_MHz": 1.17, "highest_NQR_line_MHz": 0.352}, "O4": {"Vzz_1e21_V_per_m2": -1.38, "asymmetry": 0.85, "isotope": "17O", "quadrupole_coupling_size_MHz": 0.852, "highest_NQR_line_MHz": 0.231}}}, "ground_state": {"method": "r²SCAN", "program": "dft", "energy_above_hull_meV_per_atom": 0, "magnetic_order": "none"}, "notes_on_the_results": {"notes": ["Where the asymmetry is near 1, Vzz's sign and axis say little."]}, "run_times": {"this_property": ["r²SCAN single point with electric field gradients (18 atoms, 120 k-points): 24 s on 16 vCPUs (Intel Xeon)."]}}